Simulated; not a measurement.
{"material": "amorphous SiO₂/largely crystalline HfO₂ with an oxide layer of 75% B and 25% In", "family": "dipole layers between amorphous silica and largely crystalline hafnia", "design": {"dopant": "B", "codopant": "In", "share": 25}, "added_cations_1e14_per_cm2": {"B": 5.44, "In": 1.81}, "method": "Learned potentials made this structure. NEP89 quenched the two films, and PET-MAD relaxed them, and then, with every mass set to 25 u, melted the middle of the stack at 5000 K, held it at 3200 K for 4.5 ps, cooled it to 1400 K in 9 ps and then to 100 K, and relaxed it. r²SCAN at 500 eV (PAW, Γ point, dipole correction) then relaxed it for up to 12 steps, towards 0.12 eV/Å. Atoms tagged 0 stayed where the potentials put them, and those tagged 2 moved as one body. The undoped stacks' and crystalline oxides' values were calculated beforehand in the DFT code, with the same PAW files. A threshold shift is the vacuum step of a blank, which is the same stack with a layer of HfO₂, less this stack's.", "check_against_measurements": "This method missed its check: for six elements, differences between mean shifts were 0.32 V off, where 0.25 was allowed and predicting no change gives 0.44. That supports a large change's direction, and not its size. The other quantities are unchecked. No measured shift was compared for B. No measured shift was compared for In.", "limits": "There is no silicon channel, gate metal or fixed charge, and the layer was put at the interface by hand. The potentials have no explicit long-range electrostatics. PET-MAD's energies favour large dipoles more than r²SCAN's do, so it probably exaggerates differences between layers. The slab's free faces can set its gap. The melt's height is fixed by an assumed volume for each oxide, which the added thickness mostly repeats.", "note": "This is one small glass. Its step scatters from glass to glass by 0.6 to 1.2 V, depending on the layer, so only the mean of many is a prediction. A state's shares are as the DFT code divides it among the atoms, and another division would give other shares.", "zero_of_the_shifts": "The blank only adds HfO₂ to HfO₂, which should shift nothing, yet its vacuum step lies 0.26 ± 0.05 V from that of the stack with no layer, for an unknown cause. So the zero of these shifts is unsure by about that much, and those from the blank were mostly more negative than the measured ones. This layer's mean shift is negative from the blank and positive from the stack with no layer, so the calculation doesn't show which way it moves a threshold.", "threshold_shift_of_all_cells_V": {"mean": -0.153, "standard_error": 0.076, "cells": 126, "mean_from_the_stack_with_no_layer": 0.111}, "r2SCAN": {"vacuum_step_hafnia_less_silica_eV": -0.128, "slab_gap_eV": 2.966, "highest_filled_state_shares": {"O": 0.95, "Si": 0.0, "Hf": 0.05, "B": 0.0, "In": 0.0}, "lowest_empty_state_shares": {"O": 0.49, "Si": 0.0, "Hf": 0.23, "B": 0.02, "In": 0.27}, "threshold_shift_V": -1.663, "largest_force_left_eV_per_angstrom": 0.184, "dopants": {"B": {"effective_coordination_number": 2.98, "oxygen_bond_angstrom": 1.373, "share_of_its_oxygens_on_Si": 0.22, "share_of_its_oxygens_on_Hf": 0.78}, "In": {"effective_coordination_number": 5.56, "oxygen_bond_angstrom": 2.21, "share_of_its_oxygens_on_Si": 0.0, "share_of_its_oxygens_on_Hf": 1.0}}, "Si_O_Si_bridges": 44, "oxygens_on_one_Si": 8, "O_O_bonds": 0}, "structure_from_the_learned_potentials": {"cell_angstrom": [10.5, 10.5, 29.0], "elements": "O O Si O Si O Si O O O O Si O Si O O Si O O O O O O Si O O O O Si O O O Si Si Si O O Si O O Si O Si O O Si Si O O Si O Si Si O Si Si O O O O O O O O O O O Si O O Si Si Hf O O Hf O Hf Hf O O O O O O Hf O Hf O O O O O Hf Hf O Hf Hf O O Hf Hf O O Hf Hf Hf O O Hf O Hf O O O O O O Hf Hf O O O Hf O Hf O O O O O O O O O O O O Hf O O O Hf Hf B O O O B In O O B B B O In O O O B O O O", "tags": "11100011000100101010111111001111011110100100110001010000101110011011010122222211221222221121222212211121121121211122221212121121112111112112112111111111111111111111", "positions_angstrom": [[7.416, 2.888, 10.352], [3.442, 5.484, 10.068], [0.47, 6.162, 10.986], [10.055, 2.446, 9.138], [4.059, 4.326, 6.188], [10.076, 6.903, 7.98], [3.265, 6.106, 11.54], [9.831, 10.146, 15.305], [9.13, 8.247, 6.102], [6.52, 6.773, 7.943], [8.006, 0.011, 6.034], [4.32, 8.782, 10.768], [5.602, 4.932, 6.122], [1.937, 6.441, 5.88], [1.077, 7.284, 9.945], [5.473, 0.71, 6.771], [6.134, 5.429, 12.073], [7.048, 4.171, 8.175], [6.958, 6.807, 12.463], [9.766, 10.467, 7.886], [8.908, 0.643, 10.446], [5.554, 8.051, 10.06], [3.633, 9.663, 9.599], [3.082, 0.699, 9.645], [4.886, 3.386, 9.496], [9.652, 6.726, 11.745], [3.003, 5.303, 5.342], [2.064, 6.485, 7.506], [0.46, 9.651, 14.276], [2.102, 1.471, 17.407], [2.125, 3.266, 9.616], [4.54, 5.564, 12.445], [3.913, 1.186, 6.615], [8.27, 7.579, 11.631], [6.419, 3.888, 9.615], [4.7, 9.714, 12.09], [1.727, 5.81, 11.989], [9.46, 9.825, 6.396], [6.371, 5.264, 10.484], [7.665, 1.368, 8.228], [1.809, 9.397, 6.138], [8.038, 7.754, 10.023], [6.841, 5.403, 7.12], [6.835, 9.361, 8.147], [8.172, 8.889, 12.529], [0.553, 3.234, 10.142], [6.793, 7.977, 9.002], [0.389, 10.054, 5.613], [3.007, 0.001, 5.905], [5.059, 0.803, 11.849], [3.948, 2.685, 5.896], [3.461, 4.123, 9.213], [1.074, 7.456, 8.341], [0.328, 6.162, 5.576], [9.141, 1.09, 8.903], [9.542, 6.713, 6.454], [2.303, 1.614, 13.176], [3.537, 4.511, 7.669], [4.047, 1.42, 10.766], [6.486, 0.591, 11.142], [0.06, 4.775, 10.25], [3.166, 1.264, 8.06], [1.465, 8.93, 7.701], [0.438, 2.512, 11.6], [3.376, 7.702, 11.464], [2.218, 7.992, 5.376], [0.423, 10.455, 12.842], [7.764, 1.538, 11.164], [8.254, 5.712, 6.34], [1.699, 0.612, 10.533], [6.946, 0.243, 7.277], [1.234, 1.149, 12.048], [9.882, 8.815, 23.22], [2.879, 2.318, 21.651], [8.128, 4.722, 23.647], [8.131, 0.908, 22.132], [9.877, 2.32, 21.648], [4.63, 0.908, 22.135], [2.852, 2.056, 19.341], [6.679, 0.382, 17.091], [2.879, 7.566, 21.635], [1.13, 9.96, 23.652], [3.943, 9.497, 17.997], [8.134, 9.964, 23.653], [9.881, 5.039, 21.832], [6.381, 8.817, 23.224], [6.379, 10.293, 21.843], [1.132, 6.154, 22.115], [6.824, 0.234, 14.187], [4.094, 0.842, 15.736], [4.627, 9.964, 23.658], [10.159, 0.289, 18.38], [9.886, 7.566, 21.632], [2.881, 3.571, 23.233], [6.38, 3.575, 23.228], [8.128, 2.278, 23.604], [2.206, 1.724, 15.176], [9.879, 3.572, 23.23], [9.882, 10.293, 21.836], [10.219, 6.329, 17.841], [6.699, 8.832, 13.96], [3.032, 5.549, 16.121], [4.632, 2.276, 23.608], [4.592, 6.641, 19.842], [6.42, 7.336, 19.473], [1.131, 0.907, 22.13], [0.278, 2.205, 17.761], [1.435, 0.627, 19.902], [1.13, 7.518, 23.591], [9.979, 7.458, 19.501], [1.131, 4.716, 23.648], [8.883, 3.397, 15.726], [1.917, 6.278, 14.721], [4.398, 0.872, 20.111], [6.38, 5.04, 21.827], [8.133, 7.524, 23.586], [6.376, 2.319, 21.648], [2.882, 5.036, 21.834], [3.566, 9.21, 16.031], [8.131, 6.157, 22.113], [4.883, 8.484, 14.829], [4.632, 4.72, 23.649], [5.144, 4.833, 16.551], [2.88, 8.815, 23.223], [1.25, 3.172, 19.206], [8.553, 10.185, 16.848], [1.126, 2.273, 23.605], [10.08, 6.165, 15.202], [1.164, 6.471, 19.979], [8.82, 1.797, 16.892], [6.382, 7.569, 21.634], [9.903, 4.102, 17.398], [0.43, 2.547, 15.633], [6.643, 2.458, 15.035], [8.191, 6.514, 19.97], [4.624, 2.327, 18.145], [4.634, 7.523, 23.586], [6.533, 6.57, 17.536], [5.408, 0.146, 18.577], [2.88, 10.291, 21.839], [6.793, 4.152, 12.779], [8.878, 8.495, 17.997], [4.631, 6.155, 22.114], [4.978, 2.605, 16.254], [0.696, 10.264, 19.135], [0.98, 8.927, 19.146], [7.724, 8.512, 15.567], [8.096, 2.118, 12.631], [0.633, 6.815, 14.659], [2.814, 7.633, 19.314], [3.103, 7.366, 17.017], [1.896, 10.025, 15.08], [0.299, 5.14, 17.524], [6.359, 5.423, 16.808], [6.304, 1.47, 14.105], [1.624, 4.978, 17.292], [8.623, 6.897, 16.504], [8.901, 3.914, 13.841], [5.273, 1.709, 13.184], [6.5, 9.239, 19.354], [7.944, 3.436, 13.048], [3.312, 3.433, 15.496], [0.495, 8.059, 14.055], [7.54, 4.93, 16.259]]}, "structure_after_r2SCAN": {"cell_angstrom": [10.5, 10.5, 29.0], "elements": "O O Si O Si O Si O O O O Si O Si O O Si O O O O O O Si O O O O Si O O O Si Si Si O O Si O O Si O Si O O Si Si O O Si O Si Si O Si Si O O O O O O O O O O O Si O O Si Si Hf O O Hf O Hf Hf O O O O O O Hf O Hf O O O O O Hf Hf O Hf Hf O O Hf Hf O O Hf Hf Hf O O Hf O Hf O O O O O O Hf Hf O O O Hf O Hf O O O O O O O O O O O O Hf O O O Hf Hf B O O O B In O O B B B O In O O O B O O O", "tags": "11100011000100101010111111001111011110100100110001010000101110011011010122222211221222221121222212211121121121211122221212121121112111112112112111111111111111111111", "positions_angstrom": [[7.416, 2.878, 10.335], [3.475, 5.477, 10.07], [0.508, 6.142, 10.977], [10.055, 2.446, 9.138], [4.059, 4.326, 6.188], [10.076, 6.903, 7.98], [3.299, 6.097, 11.544], [10.143, 10.492, 15.28], [9.13, 8.247, 6.102], [6.52, 6.773, 7.943], [8.006, 0.011, 6.034], [4.307, 8.771, 10.739], [5.602, 4.932, 6.122], [1.937, 6.441, 5.88], [1.102, 7.27, 9.937], [5.473, 0.71, 6.771], [6.188, 5.457, 12.068], [7.048, 4.171, 8.175], [7.03, 6.834, 12.422], [9.766, 10.467, 7.886], [8.918, 0.637, 10.438], [5.566, 8.045, 10.066], [3.618, 9.616, 9.54], [3.086, 0.656, 9.608], [4.897, 3.387, 9.485], [9.705, 6.731, 11.734], [3.003, 5.303, 5.342], [2.064, 6.485, 7.506], [0.672, 9.745, 14.304], [2.348, 1.728, 17.316], [2.128, 3.275, 9.598], [4.591, 5.599, 12.452], [3.913, 1.186, 6.615], [8.33, 7.583, 11.585], [6.424, 3.892, 9.618], [4.642, 9.74, 12.025], [1.759, 5.778, 11.978], [9.46, 9.825, 6.396], [6.387, 5.271, 10.476], [7.665, 1.368, 8.228], [1.809, 9.397, 6.138], [8.065, 7.744, 9.983], [6.841, 5.403, 7.12], [6.835, 9.361, 8.147], [8.296, 8.916, 12.446], [0.566, 3.223, 10.137], [6.793, 7.977, 9.002], [0.389, 10.054, 5.613], [3.007, 0.001, 5.905], [5.061, 0.796, 11.767], [3.948, 2.685, 5.896], [3.472, 4.119, 9.215], [1.074, 7.456, 8.341], [0.328, 6.162, 5.576], [9.141, 1.09, 8.903], [9.542, 6.713, 6.454], [2.369, 1.662, 13.138], [3.537, 4.511, 7.669], [4.067, 1.408, 10.669], [6.5, 0.561, 11.084], [0.073, 4.765, 10.242], [3.166, 1.264, 8.06], [1.465, 8.93, 7.701], [0.469, 2.486, 11.583], [3.374, 7.691, 11.449], [2.218, 7.992, 5.376], [0.591, 10.38, 12.795], [7.765, 1.528, 11.15], [8.254, 5.712, 6.34], [1.719, 0.603, 10.5], [6.946, 0.243, 7.277], [1.307, 1.145, 12.028], [10.252, 9.059, 23.065], [3.248, 2.561, 21.496], [8.497, 4.965, 23.492], [8.5, 1.151, 21.977], [10.246, 2.564, 21.493], [4.999, 1.151, 21.98], [3.197, 2.356, 19.292], [7.018, 0.765, 17.037], [3.248, 7.809, 21.48], [1.5, 10.203, 23.497], [4.134, 9.613, 17.914], [8.503, 10.208, 23.498], [10.25, 5.282, 21.677], [6.75, 9.06, 23.069], [6.748, 10.536, 21.688], [1.501, 6.397, 21.96], [6.826, 0.287, 14.05], [4.362, 0.973, 15.767], [4.996, 10.207, 23.502], [10.41, 0.664, 18.324], [10.255, 7.81, 21.477], [3.25, 3.815, 23.078], [6.749, 3.818, 23.073], [8.497, 2.522, 23.449], [2.48, 1.883, 15.148], [10.248, 3.816, 23.075], [10.251, 10.536, 21.681], [10.707, 6.778, 17.59], [6.931, 8.907, 13.959], [3.331, 5.707, 15.95], [5.001, 2.52, 23.453], [4.956, 6.85, 19.706], [6.764, 7.582, 19.344], [1.5, 1.15, 21.975], [0.594, 2.588, 17.72], [1.745, 0.937, 19.784], [1.499, 7.761, 23.436], [10.338, 7.766, 19.362], [1.5, 4.959, 23.493], [9.456, 3.905, 15.568], [2.064, 6.354, 14.617], [4.741, 1.063, 19.957], [6.75, 5.283, 21.672], [8.502, 7.767, 23.431], [6.745, 2.562, 21.493], [3.251, 5.28, 21.679], [3.818, 9.318, 15.92], [8.5, 6.4, 21.958], [5.126, 8.492, 14.76], [5.001, 4.964, 23.494], [5.433, 5.058, 16.406], [3.249, 9.058, 23.068], [1.631, 3.489, 19.15], [8.876, 10.582, 16.823], [1.495, 2.516, 23.45], [10.222, 6.049, 15.11], [1.52, 6.745, 19.803], [9.186, 2.26, 16.692], [6.752, 7.813, 21.479], [10.259, 4.512, 17.458], [0.854, 2.984, 15.567], [6.692, 2.529, 14.81], [8.564, 6.777, 19.793], [4.889, 2.598, 18.068], [5.003, 7.766, 23.431], [6.837, 6.792, 17.398], [5.598, 0.37, 18.361], [3.249, 10.534, 21.684], [6.847, 4.193, 12.779], [9.179, 8.825, 17.92], [5.0, 6.399, 21.958], [5.27, 2.824, 16.167], [0.972, 10.59, 19.034], [1.258, 9.265, 19.024], [8.056, 8.787, 15.524], [8.09, 2.122, 12.603], [0.769, 6.815, 14.65], [3.184, 7.886, 19.184], [3.392, 7.508, 16.822], [2.152, 10.094, 15.004], [0.699, 5.505, 17.472], [6.657, 5.644, 16.657], [6.318, 1.533, 13.958], [2.003, 5.209, 17.221], [8.908, 7.17, 16.479], [9.042, 3.958, 13.659], [5.262, 1.745, 13.055], [6.701, 9.473, 19.133], [7.99, 3.448, 13.023], [3.614, 3.576, 15.341], [0.494, 8.134, 14.303], [7.821, 5.154, 16.104]]}, "run_times": ["melt and quench of 2 cells with the learned potential PET-MAD, 64 runs (164 atoms): 2,029 to 5,369 s each on 4 vCPUs (AMD EPYC, Intel Xeon).", "r²SCAN relaxation, 127 runs (164 atoms): 110 to 740 s each on 16 vCPUs (AMD EPYC, Intel Xeon).", "HSE06 single point, 4 runs (164 atoms): 589 to 679 s each on 16 vCPUs (AMD EPYC)."]}